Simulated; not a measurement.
{"fragment": "Zr(cyclo[C(CH2)CHCHCHCH])(MeCp)", "formula": "ZrC12H13", "abbreviations": {"MeCp": "methylcyclopentadienyl, C6H7"}, "face": "ZrSi₂(021)", "about": "Part of a network of reactions for the thermal atomic layer deposition of ZrSi2 on itself. The slab was cut from the crystal at rev-vdW-DF2's lattice (a = 3.698, b = 14.789, c = 3.674 Å), and is 8.9 Å thick, with its lowest 56% of atoms held and Si outermost. In rev-vdW-DF2 it had the lowest surface energy, by only 2.8%, of 36 endings of 9 low-index faces that aren't polar, each in its smallest cell, at chemical potentials midway between those of the film's equilibria with its two neighbouring solids. In rev-vdW-DF2's tests of this slab with Cl, CO and an adatom, a finer k-mesh than the energies' moved an energy of adsorption by up to 0.02 eV (1.3%), a wider cell (where the site was the same) by 0.03 eV (2.3%), and more held layers by 0.10 eV (7.1%), where the percentages are of those energies' mean size. By rev-vdW-DF2's static energies this ending would take up more Si even at the film's Si-poor limit, so a lone fragment here binds to a face that would probably be partly covered.", "method": "Plane-wave PAW DFT. rev-vdW-DF2 made the structures and vibrations, from starts that learned potentials proposed, and r²SCAN+rVV10, optB88-vdW and RPBE are single points on those structures. optB88-vdW is close kin to rev-vdW-DF2, so their agreement shows little, and RPBE has no dispersion, so it binds large fragments too weakly. A star marks what is adsorbed. Each fragment is alone in its cell on a clean face, where a film that grows is crowded and rough. Energies are electronic, with no zero-point energy unless they say so. The slab is Zr30Si60, with its lowest 50 atoms held, in a cell of 1.53 nm² by 27.5 Å, with a dipole correction. Its k-mesh is 2×2 shifted for structures and 2×2 shifted for energies, which are extrapolated from a Gaussian smearing of 0.2 eV. Each energy had a search for lower electronic states. rev-vdW-DF2's also tested for a magnet, and the other methods have spin only where it found one. Free molecules and solids were relaxed in rev-vdW-DF2 too, in cells and meshes of their own, and each method has one cutoff for them and the slab. Atoms count as bonded within 1.22 times the sum of their covalent radii plus 0.1 Å, and hollows of different stacking aren't told apart. Wavenumbers are with the slab held still, so by the reduced mass the stretch of a bond to one of its atoms is too low, by up to about half where that atom is much the lighter.", "search": "The learned potential PET-MAD relaxed 112 starts, which were made by docking it at random sites. It then tried 96 changes to the lowest. Another learned potential relaxed 144 more starts. DFT relaxed 4 of the proposed structures.", "known_errors": ["Against 9 binding energies of H, O and small molecules on Ru, Rh and Ir, derived from measurements, the mean absolute error was 0.33 eV (29% of the mean size) in rev-vdW-DF2, 0.49 (43%) in r²SCAN+rVV10, 0.33 (29%) in optB88-vdW and 0.29 (25%) in RPBE. In rev-vdW-DF2, all of them were too strong. RPBE's error is mostly that of NH₃ and two alkanes, which it binds too weakly or not at all. In rev-vdW-DF2, 7 differences between them of over 0.2 eV (0.61 on average) were 25% off, and 100% had the right sign. So rev-vdW-DF2 missed our pass mark (0.2 eV and 25%, with differences under 50% off and 85% right in sign). Trends between faces are barely tested. No measured case had a halogen, a precursor or a large ligand, or was on Mo or a compound.", "In all 26 whole reactions that were checked against tabulated enthalpies (of metal halides, carbonyls and RuO₄), all four methods put the way from the gaseous precursor to the film too far uphill, by a mean 1.6 to 1.9 eV a molecule (47% to 57% of the mean size). Their spread doesn't show this error, and how it's shared among the steps is unknown.", "A random 75 early fragments were searched again, about three times as hard and from another seed. In rev-vdW-DF2 that found a state over 0.1 eV lower (3% of a mean formation energy) in 6 of them, by at most 0.8 eV. The larger ones among them had had about 50 to 65 starts on PET-MAD, where later ones have 112."], "first_starts_that_became_something_else_on_PET-MAD": {"Zr(cyclo[C(CH2)CHCCHCH])(MeCp)* + H*": 1, "Zr([CH][CH]1[CH][CH][C]([CH]2[CH][CH][CH][C]2[CH3])[CH2]1)*": 1, "Zr([CH]1[CH][CH]2[CH][C]1[CH2]2)(MeCp)*": 1}, "formation_energy_eV": {"reaction": "Zr(solid) + 12 CH4(g) → Zr(cyclo[C(CH2)CHCHCHCH])(MeCp)* + 17.5 H2(g)", "rev-vdW-DF2": 9.1, "r²SCAN+rVV10": 10.35, "optB88-vdW": 9.0, "RPBE": 12.51, "range": "3.51 eV, 34% of their mean size (1.35 eV without RPBE)", "signs": "agree"}, "in_rev-vdW-DF2": {"bonded": "Zr to 2 Si and 1 Zr; C to 1 Si", "bonds_to_the_slab_Å": {"Zr1–Si(s)": [2.7, 3.01], "Zr1–Zr(s)": [3.71], "C2–Si(s)": [1.94]}, "own_bonds_Å": {"Zr1–C5": 2.69, "C2–C5": 1.5, "Zr1–C6": 2.57, "C5–C6": 1.42, "Zr1–C8": 2.51, "C6–C8": 1.42, "Zr1–C10": 2.5, "C8–C10": 1.42, "Zr1–C12": 2.6, "C5–C12": 1.42, "C10–C12": 1.42, "Zr1–C18": 2.56, "C14–C18": 1.5, "Zr1–C19": 2.52, "C18–C19": 1.42, "Zr1–C21": 2.48, "C19–C21": 1.42, "Zr1–C23": 2.5, "C21–C23": 1.42, "Zr1–C25": 2.53, "C18–C25": 1.44, "C23–C25": 1.41}, "bader_charge_e": 0.01, "bader_charges_e": {"Zr1": 1.67, "C2": -0.63, "C5": -0.09, "C6": -0.16, "C8": -0.14, "C10": -0.17, "C12": -0.17, "C14": 0.04, "C18": -0.11, "C19": -0.16, "C21": -0.22, "C23": -0.15, "C25": -0.14}, "work_function_eV": {"clean": 4.93, "with_it": 3.69}, "d_band_centre_of_the_bonded_atoms_when_clean_eV": 1.28, "largest_move_of_a_slab_atom_Å": 0.23, "poses_and_their_eV_above_it_on_the_structures_mesh": [["Zr to 2 Si and 1 Zr; C to 1 Si", 0.0], ["Zr to 2 Si and 2 Zr; C to 1 Si", 0.01], ["Zr to 2 Si and 2 Zr; C to 1 Si; C to 1 Zr; H to 1 Zr", 0.04]], "structure_Å": "Zr1 0.00 0.00 1.95; C2 3.75 -0.62 1.13; H3 4.57 -1.25 1.52; H4 4.14 0.43 1.12; C5 2.60 -0.68 2.09; C6 2.29 0.30 3.08; H7 2.74 1.29 3.15; C8 1.39 -0.28 4.01; H9 1.05 0.18 4.93; C10 1.06 -1.59 3.56; H11 0.40 -2.30 4.06; C12 1.80 -1.82 2.37; H13 1.84 -2.76 1.83; C14 -1.75 -0.35 5.14; H15 -2.11 -1.36 4.90; H16 -2.49 0.12 5.80; H17 -0.82 -0.44 5.71; C18 -1.59 0.48 3.90; C19 -2.37 0.34 2.73; H20 -3.14 -0.41 2.55; C21 -2.04 1.41 1.85; H22 -2.65 1.71 0.99; C23 -1.05 2.22 2.46; H24 -0.62 3.12 2.05; C25 -0.77 1.64 3.72; H26 -0.07 2.04 4.45; Zr(s) 0.61 -1.59 -1.34; Si(s) 0.63 1.18 -0.40; Si(s) -1.79 -1.65 0.18; Si(s) 3.29 -1.33 -0.61"}, "run_times": ["a search for a fragment's poses with the learned potential PET-MAD (116 atoms): 868 s on 16 vCPUs (AMD EPYC).", "relaxations with a learned potential, and not DFT (116 atoms): 56 s on one shared H100.", "rev-vdW-DF2 relaxation of a slab, 5 runs (90 to 116 atoms): 52 to 677 s each on 16 vCPUs (AMD EPYC, Intel Xeon).", "rev-vdW-DF2 single point on a slab, with a search for lower electronic states, 4 runs (90 to 116 atoms): 38 to 326 s each on 16 vCPUs (AMD EPYC, Intel Xeon).", "r²SCAN+rVV10 single point on a slab, with a search for lower electronic states, 2 runs (90 to 116 atoms): 114 to 129 s each on 16 vCPUs (AMD EPYC).", "optB88-vdW single point on a slab, with a search for lower electronic states, 2 runs (90 to 116 atoms): 41 to 42 s each on 16 vCPUs (AMD EPYC, Intel Xeon).", "RPBE single point on a slab, with a search for lower electronic states, 2 runs (90 to 116 atoms): 35 to 39 s each on 16 vCPUs (AMD EPYC).", "rev-vdW-DF2 force constants of an adsorbate by finite differences in the DFT code, 5 runs (116 atoms): 615 to 2,129 s each on 16 vCPUs (AMD EPYC, Intel Xeon)."]}